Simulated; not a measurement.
{"formula": "C4H6FO6Tb", "space_group": "C2/m", "property": "electronic permittivity and Born charges", "method": {"name": "HSE06 perturbation theory, with the ions held, on the structure from r²SCAN+rVV10", "program": "our DFT code", "known_error": "In our tests of HSE06 on 19 crystals without moments, the electronic permittivity was typically 2% from the measured one, and at worst 35% too low, but no tested crystal was molecular or hydrogen-bonded or had 4f in the core."}, "notes": ["The indices and the reflectance, at normal incidence, hold well below the gap and above the vibrations, and the polarisability is by Clausius and Mossotti's relation. A single permittivity is a mean over directions, and the single index and the reflectance follow from the mean electronic permittivity. The principal indices are listed lowest first, and the birefringence is their spread.", "Tensors have x along a and y in the plane of a and b, and a Born tensor is that of the atom at its site's listed position, with a row for each direction of the field. An element's sites are numbered in the structure's order.", "The remaining notes are on the crystal's structure and ground state.", "Tb is calculated as trivalent, with its 4f electrons held in the core, so their moment and levels are left out. Its PAW file is pslibrary's, regenerated with an added f projector that was set by agreement with VASP.", "Tb's filled 4f level can really lie above the anions' bands, and narrow the gap greatly.", "The gap in r²SCAN+rVV10 is usually too narrow, unless a real 4f level lies inside it."], "caution": "Some of these results are doubtful; see the notes after them.", "structure": {"cell": {"a": 9.07, "b": 9.742, "c": 8.84, "beta": 119.51}, "sites": [["Tb", "4i", 0.1002, 0, 0.2368], ["H", "8j", 0.0497, 0.391, 0.2437], ["H", "8j", 0.1225, 0.3362, 0.958], ["H", "8j", 0.1693, 0.0778, 0.5856], ["C", "8j", 0.0874, 0.3755, 0.8287], ["C", "8j", 0.132, 0.2713, 0.7308], ["O", "4i", 0.2062, 0, 0.5423], ["O", "4i", 0.3255, 0, 0.16], ["O", "8j", 0.0793, 0.15, 0.7208], ["O", "8j", 0.2188, 0.3091, 0.6634], ["F", "4g", 0, 0.1319, 0]], "relaxed_in": "r²SCAN+rVV10", "starting_structure": "a measured one from the Crystallography Open Database"}, "values": {"electronic_permittivity": 2.51, "refractive_index": 1.59, "principal_refractive_indices": [1.483, 1.615, 1.652], "birefringence": 0.169, "reflectance_below_the_gap": 0.051, "electronic_polarisability_Å3_per_formula_unit": 13.6, "electronic_permittivity_tensor": [[2.56, 0, -0.14], [0, 2.73, 0], [-0.14, 0, 2.25]], "born_charges_e": [{"site": "Tb", "mean": 3.93, "tensor": [[4.08, 0, -0.03], [0, 4.15, 0], [-0.22, 0, 3.57]]}, {"site": "H1", "mean": 0.1, "tensor": [[0.13, -0.04, 0.02], [0.08, 0.04, 0.04], [0.03, 0.04, 0.14]]}, {"site": "H2", "mean": 0.04, "tensor": [[0.13, 0.01, 0.06], [-0.05, -0.01, 0.04], [-0.01, -0.03, -0.01]]}, {"site": "H3", "mean": 0.6, "tensor": [[0.58, -0.25, -0.11], [-0.28, 0.71, 0.21], [-0.17, 0.27, 0.52]]}, {"site": "C1", "mean": 0.4, "tensor": [[0.09, 0.41, 0.16], [0.68, 0.9, -0.08], [0.12, -0.08, 0.22]]}, {"site": "C2", "mean": 1.78, "tensor": [[2.06, 0.89, -0.74], [0.9, 2.53, 0.06], [-0.52, 0.17, 0.76]]}, {"site": "O1", "mean": -1.22, "tensor": [[-1.0, 0, 0.02], [0, -1.21, 0], [0.16, 0, -1.45]]}, {"site": "O2", "mean": -1.1, "tensor": [[-1.03, 0, -0.02], [0, -1.8, 0], [0.03, 0, -0.47]]}, {"site": "O3", "mean": -1.65, "tensor": [[-1.55, -1.05, 0.2], [-0.66, -2.6, -0.22], [0.25, -0.07, -0.8]]}, {"site": "O4", "mean": -1.46, "tensor": [[-2.03, -0.64, 0.44], [-0.94, -1.55, 0.08], [0.29, -0.1, -0.82]]}, {"site": "F", "mean": -1.23, "tensor": [[-0.87, 0, -0.05], [0, -1.17, 0], [0.06, 0, -1.65]]}]}, "ground_state": {"method": "r²SCAN+rVV10", "program": "our DFT code", "energy_above_hull_meV_per_atom": 132, "magnetic_order_without_4f_moments": "none"}, "notes_on_the_results": {"notes": ["Light that passes straight through the layers has indices of 1.597 and 1.652, which differ by 0.055.", "The structure's stability wasn't tested in HSE06. In r²SCAN+rVV10 a vibration at Γ is imaginary, at 110i cm⁻¹.", "The remaining notes are on the crystal's structure and ground state.", "Its volume ends 6% smaller than in the measured structure from which it began. The calculation leaves out thermal and zero-point expansion."]}, "run_times": {"this_property": ["Our DFT code, HSE06 single point (36 atoms, 9 k-points): 61 s on 16 vCPUs (AMD EPYC).", "Our DFT code, HSE06 DFPT permittivity and Born charges with their ground state (36 atoms, 9 k-points): 4.9 min on 16 vCPUs (AMD EPYC).", "Together these used 95 vCPU-minutes."]}}